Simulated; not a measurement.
{"series": "Ions by the loss of C2H4 from M(C2H4), in the gas", "what_changes": "the central atom, M", "about": "These values are gathered from the members' own records, and the series may have further members that aren't given here. A pair of members is compared in the methods that have both. The methods disagree on it if two put it in opposite orders, each by more than any stated margin, and it's otherwise too close to tell if one is within that margin. Signs are counted likewise. A percentage is null where the mean size is within the margin. Agreement between methods doesn't show that they're right.", "quantities": [{"quantity": "the threshold at 0 K of dissociative ionisation, in eV", "methods_and_checks": ["A threshold is the least energy that an electron has to bring for the parts at rest, with no barrier or resonance calculated, and a negative one means that the step gives out energy. Single points in PySCF, in a triple-zeta basis with diffuse functions (quadruple zeta for CCSD(T)), on ωB97X-D3(BJ) structures, with a shared spin–orbit shift and, unless the value is vertical, zero-point energy. A member may never have been made. Each ion has the lowest form that any start reached. Other isomers weren't searched for, and may lie lower. The check that follows covers only the members that are marked as within it. On 16 measured thresholds of dissociative ionisation (of halomethanes, three hydrides and three carbonyls), ωB97M-V is off by a mean of 0.25 eV (2.1%), which passes the limit of 3% that was set beforehand, as do its trends."], "members": [{"member": "e⁻ + Mo(C2H4) → Mo⁺ + C2H4 + 2 e⁻", "ωB97M-V": 7.62, "PBE0-D3(BJ)": 8.08, "r²SCAN-D4": 8.36, "B2GP-PLYP-D3(BJ)": 7.85, "CCSD(T)": 7.8}, {"member": "e⁻ + Ru(C2H4) → Ru⁺ + C2H4 + 2 e⁻", "note": "One determinant may give only part of the spin–orbit lowering of the free Ru⁺, so thresholds that produce it may be too high.", "ωB97M-V": 8.43, "PBE0-D3(BJ)": 8.86, "r²SCAN-D4": 9.23, "B2GP-PLYP-D3(BJ)": 8.71, "CCSD(T)": 8.66}, {"member": "e⁻ + Co(C2H4) → Co⁺ + C2H4 + 2 e⁻", "note": "The methods disagree on the spin of Co(C2H4): the quartet is lower in PBE0-D3(BJ) and B2GP-PLYP-D3(BJ), by up to 0.09 eV. The relaxed Co(C2H4) is taken as the doublet in every method. In ωB97M-V, Co(C2H4) is a mixture of spins (⟨S²⟩ is 1.50, against 0.75 for a pure doublet), and no energy is corrected for that.", "ωB97M-V": 8.06, "PBE0-D3(BJ)": 8.4, "r²SCAN-D4": 9.08, "B2GP-PLYP-D3(BJ)": 7.54, "CCSD(T)": 8.39}, {"member": "e⁻ + Rh(C2H4) → Rh⁺ + C2H4 + 2 e⁻", "note": "One determinant may give only part of the spin–orbit lowering of the free Rh⁺, so thresholds that produce it may be too high.", "ωB97M-V": 8.94, "PBE0-D3(BJ)": 9.32, "r²SCAN-D4": 9.62, "B2GP-PLYP-D3(BJ)": 9.27, "CCSD(T)": 9.22}, {"member": "e⁻ + Ir(C2H4) → Ir⁺ + C2H4 + 2 e⁻", "note": "The methods disagree on the spin of Ir⁺: the triplet is lower in ωB97M-V, by up to 0.13 eV. The relaxed Ir⁺ is taken as the quintet in every method. CCSD(T) is unsure, since its triples move it by 0.60 eV for this value.", "ωB97M-V": 10.76, "PBE0-D3(BJ)": 10.9, "r²SCAN-D4": 11.05, "B2GP-PLYP-D3(BJ)": 10.97, "CCSD(T)": 10.7}, {"member": "e⁻ + Ni(C2H4) → Ni⁺ + C2H4 + 2 e⁻", "note": "ωB97M-V is 0.66 eV from CCSD(T) for this value, so the main value is unsure. CCSD(T) is unsure, since its triples move it by 0.99 eV for this value.", "ωB97M-V": 8.56, "PBE0-D3(BJ)": 8.86, "r²SCAN-D4": 9.83, "B2GP-PLYP-D3(BJ)": 9.63, "CCSD(T)": 9.22}, {"member": "e⁻ + Cu(C2H4) → Cu⁺ + C2H4 + 2 e⁻", "ωB97M-V": 7.92, "PBE0-D3(BJ)": 8.23, "r²SCAN-D4": 8.73, "B2GP-PLYP-D3(BJ)": 8.05, "CCSD(T)": 8.01}, {"member": "e⁻ + Ag(C2H4) → Ag⁺ + C2H4 + 2 e⁻", "ωB97M-V": 7.35, "PBE0-D3(BJ)": 7.73, "r²SCAN-D4": 7.97, "B2GP-PLYP-D3(BJ)": 7.67, "CCSD(T)": 7.65}, {"member": "e⁻ + Au(C2H4) → Au⁺ + C2H4 + 2 e⁻", "ωB97M-V": 9.36, "PBE0-D3(BJ)": 9.84, "r²SCAN-D4": 10.41, "B2GP-PLYP-D3(BJ)": 9.79, "CCSD(T)": 9.67}], "agreement": {"margin": 0.05, "all methods": {"on_each_member's_sign": {"agree": 9, "disagree": 0}, "on_each_pair's_order": {"agree": 31, "disagree": 4, "too_close_to_tell": 1}}, "PBE0-D3(BJ) against ωB97M-V": {"on_each_member's_sign": {"agree": 9, "disagree": 0}, "on_each_pair's_order": {"agree": 35, "disagree": 0, "too_close_to_tell": 1}, "mean_difference": 0.358, "mean_absolute_difference_as_percent_of_the_mean_size": 4.2, "mean_absolute_difference_in_changes_between_members_as_percent_of_their_mean_size": 9.9}, "r²SCAN-D4 against ωB97M-V": {"on_each_member's_sign": {"agree": 9, "disagree": 0}, "on_each_pair's_order": {"agree": 35, "disagree": 1}, "mean_difference": 0.809, "mean_absolute_difference_as_percent_of_the_mean_size": 9.5, "mean_absolute_difference_in_changes_between_members_as_percent_of_their_mean_size": 27.9}, "B2GP-PLYP-D3(BJ) against ωB97M-V": {"on_each_member's_sign": {"agree": 9, "disagree": 0}, "on_each_pair's_order": {"agree": 32, "disagree": 4}, "mean_difference": 0.276, "mean_absolute_difference_as_percent_of_the_mean_size": 4.6, "mean_absolute_difference_in_changes_between_members_as_percent_of_their_mean_size": 35.5}, "CCSD(T) against ωB97M-V": {"on_each_member's_sign": {"agree": 9, "disagree": 0}, "on_each_pair's_order": {"agree": 35, "disagree": 0, "too_close_to_tell": 1}, "mean_difference": 0.258, "mean_absolute_difference_as_percent_of_the_mean_size": 3.2, "mean_absolute_difference_in_changes_between_members_as_percent_of_their_mean_size": 18.4}}}, {"quantity": "the threshold at 0 K of dissociative attachment, with the electron on what remains, in eV", "methods_and_checks": ["A threshold is the least energy that an electron has to bring for the parts at rest, with no barrier or resonance calculated, and a negative one means that the step gives out energy. Single points in PySCF, in a triple-zeta basis with diffuse functions (quadruple zeta for CCSD(T)), on ωB97X-D3(BJ) structures, with a shared spin–orbit shift and, unless the value is vertical, zero-point energy. A member may never have been made. Each ion has the lowest form that any start reached. Other isomers weren't searched for, and may lie lower. Thresholds of attachment aren't checked against measurements."], "members": [{"member": "e⁻ + Mo(C2H4) → Mo⁻ + C2H4", "ωB97M-V": 0.09, "PBE0-D3(BJ)": 0.53, "r²SCAN-D4": 0.56, "B2GP-PLYP-D3(BJ)": 0.31, "CCSD(T)": 0.02}, {"member": "e⁻ + Ru(C2H4) → Ru⁻ + C2H4", "note": "One determinant may give only part of the spin–orbit lowering of the free Ru⁻, so thresholds that produce it may be too high.", "ωB97M-V": 0.61, "PBE0-D3(BJ)": 0.78, "r²SCAN-D4": 0.88, "B2GP-PLYP-D3(BJ)": 0.7, "CCSD(T)": 0.42}, {"member": "e⁻ + Co(C2H4) → Co⁻ + C2H4", "note": "The methods disagree on the spin of Co(C2H4): the quartet is lower in PBE0-D3(BJ) and B2GP-PLYP-D3(BJ), by up to 0.09 eV. The relaxed Co(C2H4) is taken as the doublet in every method. In ωB97M-V, Co(C2H4) is a mixture of spins (⟨S²⟩ is 1.50, against 0.75 for a pure doublet), and no energy is corrected for that.", "ωB97M-V": -0.19, "PBE0-D3(BJ)": -0.09, "r²SCAN-D4": 0.2, "B2GP-PLYP-D3(BJ)": -0.75, "CCSD(T)": -0.07}, {"member": "e⁻ + Rh(C2H4) → Rh⁻ + C2H4", "note": "One determinant may give only part of the spin–orbit lowering of the free Rh⁻, so thresholds that produce it may be too high.", "ωB97M-V": 0.83, "PBE0-D3(BJ)": 0.88, "r²SCAN-D4": 0.9, "B2GP-PLYP-D3(BJ)": 0.9, "CCSD(T)": 0.65}, {"member": "e⁻ + Ir(C2H4) → Ir⁻ + C2H4", "ωB97M-V": 0.51, "PBE0-D3(BJ)": 0.63, "r²SCAN-D4": 0.62, "B2GP-PLYP-D3(BJ)": 0.66, "CCSD(T)": 0.38}, {"member": "e⁻ + Ni(C2H4) → Ni⁻ + C2H4", "note": "ωB97M-V is 0.45 eV from CCSD(T) for this value, so the main value is unsure.", "ωB97M-V": 0.0, "PBE0-D3(BJ)": 0.03, "r²SCAN-D4": 0.57, "B2GP-PLYP-D3(BJ)": 0.98, "CCSD(T)": 0.45}, {"member": "e⁻ + Cu(C2H4) → Cu⁻ + C2H4", "ωB97M-V": -0.87, "PBE0-D3(BJ)": -0.85, "r²SCAN-D4": -0.79, "B2GP-PLYP-D3(BJ)": -0.84, "CCSD(T)": -0.96}, {"member": "e⁻ + Ag(C2H4) → Ag⁻ + C2H4", "ωB97M-V": -1.0, "PBE0-D3(BJ)": -1.02, "r²SCAN-D4": -1.04, "B2GP-PLYP-D3(BJ)": -1.03, "CCSD(T)": -1.19}, {"member": "e⁻ + Au(C2H4) → Au⁻ + C2H4", "note": "ωB97M-V is 0.35 eV from CCSD(T) for this value, so the main value is unsure.", "ωB97M-V": -1.42, "PBE0-D3(BJ)": -1.49, "r²SCAN-D4": -1.46, "B2GP-PLYP-D3(BJ)": -1.59, "CCSD(T)": -1.77}], "agreement": {"margin": 0.05, "all methods": {"on_each_member's_sign": {"agree": 6, "disagree": 1, "too_close_to_tell": 2}, "on_each_pair's_order": {"agree": 30, "disagree": 4, "too_close_to_tell": 2}}, "PBE0-D3(BJ) against ωB97M-V": {"on_each_member's_sign": {"agree": 8, "disagree": 0, "too_close_to_tell": 1}, "on_each_pair's_order": {"agree": 36, "disagree": 0}, "mean_difference": 0.0933, "mean_absolute_difference_as_percent_of_the_mean_size": 18.5, "mean_absolute_difference_in_changes_between_members_as_percent_of_their_mean_size": 17.1}, "r²SCAN-D4 against ωB97M-V": {"on_each_member's_sign": {"agree": 7, "disagree": 1, "too_close_to_tell": 1}, "on_each_pair's_order": {"agree": 33, "disagree": 0, "too_close_to_tell": 3}, "mean_difference": 0.209, "mean_absolute_difference_as_percent_of_the_mean_size": 37.0, "mean_absolute_difference_in_changes_between_members_as_percent_of_their_mean_size": 28.5}, "B2GP-PLYP-D3(BJ) against ωB97M-V": {"on_each_member's_sign": {"agree": 8, "disagree": 0, "too_close_to_tell": 1}, "on_each_pair's_order": {"agree": 31, "disagree": 4, "too_close_to_tell": 1}, "mean_difference": 0.0867, "mean_absolute_difference_as_percent_of_the_mean_size": 41.7, "mean_absolute_difference_in_changes_between_members_as_percent_of_their_mean_size": 45.9}, "CCSD(T) against ωB97M-V": {"on_each_member's_sign": {"agree": 7, "disagree": 0, "too_close_to_tell": 2}, "on_each_pair's_order": {"agree": 32, "disagree": 2, "too_close_to_tell": 2}, "mean_difference": -0.07, "mean_absolute_difference_as_percent_of_the_mean_size": 32.1, "mean_absolute_difference_in_changes_between_members_as_percent_of_their_mean_size": 26.4}}}]}